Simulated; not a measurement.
{"property": "XPS core-level shifts at a defect", "host": "fluorite CaF₂", "formula": "CaF2", "space_group": "Fm-3m", "defect": "Y on a site of Ca", "symbol": "Y_Ca(+1)", "charge": 1, "series": ["Core-level shifts of the host's atoms around a guest on a site of Ca in fluorite CaF₂"], "method": "Every value is calculated by DFT, and not measured, in the plane-wave PAW program VASP 6.6.1. The cell has 120 sites, on a lattice from r²SCAN in our DFT code, with one mean-value k-point, a cutoff of 410 eV and the PAW files Ca_sv, F and Y_sv. The start is the lowest state of this charge in an earlier search of many sites, shapes and spins, in r²SCAN and HSE06. Its relaxation is in the meta-GGA r²SCAN, as a closed shell. That state's bonds, charges and core levels are used to choose at most three atoms, within 5.5 Å of the defect. On that structure, r²SCAN, the screened hybrid HSE06 and the GGA PBEsol give each one's binding energy as the difference of two total energies (ΔSCF), without and with a whole core hole. Its electron leaves the cell, the valence electrons relax, and the atoms and the other core electrons are held. The hole has no spin, and there is no spin–orbit coupling. Such an energy holds a constant of the PAW file, so only its shift is given, from a reference in the same supercell. Our own code aligns each cell with the perfect one by its far atoms' core levels, and takes out the potential of a charged defect's images, as Kumagai and Oba's point charges (Phys. Rev. B 89, 195205) in the crystal's calculated static permittivity. Bader charges are from critic2, with the smooth valence density summed in the whole density's basins, so they can differ from all-electron ones. The warm-ups start from neutral atoms' density, which in a charged cell draws a harmless warning from VASP's mixer (BRMIX).", "definitions": "A positive shift is to a higher binding energy. It's that between two peaks of one sample, with one Fermi level, in the limit of few defects. A defect that moves the Fermi level also moves all the peaks together, which isn't counted. A charged defect's own potential is counted, with no screening by free carriers or by a nearby defect of the other sign. The initial-state part is from the Kohn–Sham core level in the ground state, and the screening part is the rest, which is negative where the electrons screen the hole better than at the reference. The final state is the one that an SCF with a closed shell reached, and there are no satellites, widths or intensities. Few atoms lie beside a dilute defect, so a shift doesn't show that its peak could be seen. A small v is a vacancy.", "lab_check": "This method missed its lab check, whose mark was a mean miss of 25%. On 36 shifts of a host's atom with one or two known bonds changed, r²SCAN's mean miss was 0.63 eV, or 56% of the measured shifts' mean size (59% in HSE06 and 52% in PBEsol). Of the 34 that were measured at 0.3 eV or more, it gave 33 the right sign and 1 almost no shift, but it gave the smaller shift of Si–H in silicon the wrong sign. All are lines of O, C, Si, Ge or As, so no metal's line was checked, and none was measured at a lone defect in a bulk crystal. They are of the same bond at a surface, at an interface or in a film, where its strain, screening and charge differ. Our shift was too large in 13 of the 14 where our defect was charged (mostly O–H), and too small in 15 of the 22 where it was neutral. On 6 shifts between two forms of a guest, mostly in heavily doped or implanted samples, r²SCAN's mean miss was 2.55 eV (89%), with every sign right. Most of that miss is from two shifts in SiO₂ between forms of opposite charge, which it made about 2.5 times too large.", "known_error": "In our tests in r²SCAN, a cell about twice as large moved 35 shifts at 16 charged defects by a mean 0.02 eV (1.5% of their mean size) and at most 0.08, and 12 shifts at 6 neutral ones by a mean 0.04 eV (6%) and at most 0.15, at a deep defect in silicon. A cutoff of 600 eV with harder PAW files for the light elements moved 20 shifts by a mean 0.01 eV (0.7%). Like atoms' core levels in the perfect cells differ by up to 0.04 eV, and mostly by under 0.01, so a shift of under 0.1 eV means little. Searching 61 defects again, with three times the random moves, found a lower state at 7 of their 183 stable charges (4%).", "notes": ["Y's own line isn't given, as this defect is the reference for Y's other forms in this crystal."], "lines": [{"line": "F 1s", "atom": "F9", "which": "the F whose bonds the defect changes most, or one of several such, which is on or near a site of its own, 2.3 Å from the nearest part of the defect", "neighbours_in_r²SCAN": "1 Y at 2.28 Å and 3 Ca at 2.41 to 2.42 Å", "Bader_charge_in_r²SCAN_e": -0.84, "against": "the line of F in the perfect crystal", "shift_eV": {"r²SCAN": 0.99, "HSE06": 1.0, "PBEsol": 0.94}, "agreement_between_methods": "The three methods agree on the sign. They span 0.06 eV, or 6% of their mean size.", "parts_in_r²SCAN_eV": {"initial_state": 1.05, "screening": -0.06}, "alignment_and_images_included_in_r²SCAN_eV": 0.49, "reference_sites_in_r²SCAN": [{"neighbours": "4 Ca at 2.35 Å", "Bader_charge_e": -0.85}], "shift_in_r²SCAN_in_a_cell_of_240_sites_eV": 0.97}, {"line": "Ca 2p", "atom": "Ca17", "which": "of the Ca at and around the defect, the one with the largest initial-state shift, which is on or near a site of its own, 3.9 Å from the nearest part of the defect", "neighbours_in_r²SCAN": "8 F at 2.33 to 2.42 Å", "Bader_charge_in_r²SCAN_e": 1.69, "against": "the line of Ca in the perfect crystal", "shift_eV": {"r²SCAN": 0.53, "HSE06": 0.53, "PBEsol": 0.51}, "agreement_between_methods": "The three methods agree on the sign. They span 0.02 eV, or 4% of their mean size.", "parts_in_r²SCAN_eV": {"initial_state": 0.52, "screening": 0.01}, "alignment_and_images_included_in_r²SCAN_eV": 0.46, "reference_sites_in_r²SCAN": [{"neighbours": "8 F at 2.35 Å", "Bader_charge_e": 1.69}], "shift_in_r²SCAN_in_a_cell_of_240_sites_eV": 0.49}], "structure_in_r²SCAN": {"shape": "One Y lies on an 8-fold site of Ca, with 8 F at 2.27 to 2.28 Å.", "largest_force_eV_per_Å": 0.02, "nearest_and_most_shifted_atoms": {"columns": "atom, x, y and z (Å from the defect's middle), Bader charge (e), and initial-state shift (eV; Ca 2p and F 1s) from its own site in the perfect crystal, or for one of the defect's own atoms from its reference", "rows": ["Y1 0.000 0.000 0.000 +2.40 –", "F2 1.314 -1.312 -1.312 -0.84 +1.05", "F3 -1.314 1.312 1.313 -0.84 +1.05", "F4 -1.314 -1.316 1.312 -0.84 +1.05", "F5 -1.314 1.313 -1.316 -0.84 +1.05", "F6 1.315 1.316 -1.312 -0.84 +1.05", "F7 1.315 -1.312 1.317 -0.84 +1.05", "F8 -1.312 -1.316 -1.316 -0.84 +1.05", "F9 1.313 1.317 1.316 -0.84 +1.05", "Ca10 2.746 0.001 -2.744 +1.69 +0.51", "Ca11 2.746 -2.744 0.001 +1.69 +0.51", "Ca12 -2.746 -0.001 2.745 +1.69 +0.51", "Ca13 -2.746 2.745 -0.001 +1.69 +0.51", "Ca14 0.000 -2.747 2.747 +1.69 +0.51", "Ca15 0.000 2.747 -2.747 +1.69 +0.51", "Ca16 0.005 2.748 2.748 +1.69 +0.52", "Ca17 2.745 0.002 2.752 +1.69 +0.52"]}, "primitive_cell_Å": ["2.7193 -2.7193 0.0000", "-2.7193 0.0000 -2.7193", "2.7193 2.7193 0.0000"], "supercell_matrix": [[-4, -3, -1], [-2, 2, 1], [-2, -3, -4]], "nearest_image_Å": 12.8}, "run_times": ["r²SCAN relaxation in VASP, with core levels and a triplet's single point (120 atoms): 486 s on 16 vCPUs (Intel Xeon).", "r²SCAN relaxation of the perfect cell in VASP, with core levels (120 atoms): 213 s on 16 vCPUs (AMD EPYC).", "r²SCAN single point in VASP, and its Bader charges in critic2, 2 runs (120 atoms): 183 to 225 s each on 16 vCPUs (AMD EPYC, Intel Xeon).", "r²SCAN single points without a core hole and with each, in VASP, from a semilocal warm-up, 3 runs (120 atoms): 444 to 784 s each on 16 vCPUs (AMD EPYC, Intel Xeon).", "HSE06 single point without a core hole, in VASP, from a semilocal warm-up, 2 runs (120 atoms): 981 to 1,107 s each on 16 vCPUs (AMD EPYC).", "HSE06 single point with a core hole, in VASP, from a semilocal warm-up, 4 runs (120 atoms): 547 to 978 s each on 16 vCPUs (AMD EPYC, Intel Xeon).", "PBEsol single points without a core hole and with each, in VASP, from a semilocal warm-up, 3 runs (120 atoms): 162 to 288 s each on 16 vCPUs (AMD EPYC, Intel Xeon).", "PBEsol single point without a core hole, in VASP, from a semilocal warm-up (120 atoms): 163 s on 16 vCPUs (AMD EPYC).", "r²SCAN relaxation in VASP, with core levels and a triplet's single point (240 atoms): 752 s on 32 vCPUs (Intel Xeon).", "r²SCAN relaxation of the perfect cell in VASP, with core levels (240 atoms): 487 s on 32 vCPUs (Intel Xeon).", "r²SCAN single points without a core hole and with each, in VASP, from a semilocal warm-up, 3 runs (240 atoms): 657 to 1,516 s each on 32 vCPUs (AMD EPYC, Intel Xeon)."]}